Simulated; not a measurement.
{"material": "YPd₃ on ZnO(000-1)", "family": "contacts to zinc oxide and gallium oxide", "design": {"semiconductor": "ZnO", "face": "(000-1)", "contact": "YPd3"}, "name": "YPd₃ on ZnO(000-1)", "semiconductor": "ZnO", "semiconductor_face": "(000-1)", "contact": "YPd3", "contact_structure": "relaxed from COD 1522384", "contact_space_group": "Pm-3m", "spin": "none, so any magnetic order is left out", "terminating_element": null, "segregated_element": null, "method": "Periodic cells of alternating semiconductor and contact, each with two interfaces and its own orientation of the contact, which takes the strain. The learned potential PET-MAD chose each cell's endings and arrangement. Our DFT code then relaxed all but the semiconductor's middle in r²SCAN (PAW, 480 eV). A barrier joins r²SCAN's Fermi level to the bulk's HSE06 band edges through the electrostatic potential in that middle, with spin–orbit coupling in the valence edge. It is the named face's, and the interface energy is the mean of that face's and the opposite one's. The interface energy is against the bulk semiconductor and the strained contact, whose strain energy is the learned potential's, at the chemical potentials given, which are in the middle of any range that is left free, and against the pure element for any added atoms. That with no reservoir has each cell at the potentials that favour it least, of those that the two crystals allow. A relaxation has settled once its forces are under 0.12 eV/Å and the next step promises under 0.03 eV, or once they are under 0.35 eV/Å and two steps have gained under 0.03 eV.", "check_against_measurements": {"summary": "This method failed its comparison with measurements on such contacts. Against published electron barriers of 28 contacts on ZnO and β-Ga₂O₃, it was 0.57 eV off (root mean square), and 0.28 eV too low on average. The difference between two contacts was 0.75 eV off, which is worse than the 0.25 eV of predicting none, as it makes barriers vary with the metal far more than measured ones do. Compounds and interface energies are unchecked. That comparison came before the search was made to favour stoichiometric faces, and a rerun of most of its cases was still worse than predicting none. The calculated gaps of ZnO and β-Ga₂O₃ are only 2.50 and 4.19 eV, against a measured 3.35 (as quoted in Allen's thesis, University of Canterbury, 2008) and 4.88 (as quoted by Mock et al., Physical Review B 96, 245205, 2017), so hole barriers are probably too low. So these values are this method's, and aren't known to be a real contact's.", "properties": {}}, "notes": ["on this polar face the barrier is rough, as the potential's slope in the semiconductor's middle is followed in a straight line to the face", "every interface is clean and at 0 K; the search lets the outer 3 to 4 Å of each crystal mix, which for a reactive metal can take up most or all of the contact, as that may be only 11 Å thick", "the search is short and can miss the lowest arrangement, and the barriers have no image lowering or band bending", "the k-mesh is shifted to leave out the zone's centre, so states at a band's very edge aren't sampled; a negative barrier means that the Fermi level lies in the band, and its size is rough", "VASP supplied the band edges' small steps from the k-mesh to the true extrema, and the spin–orbit shift", "in choosing the cells, any more or less O than a stoichiometric face has was priced at whichever end of the semiconductor's range of chemical potentials favours it least", "the search could add or remove outer atoms, so the element that meets the contact needn't be the one that usually ends this face"], "caution": "Some of these results are doubtful; see the notes after them.", "electron_barrier_eV": 0.01, "hole_barrier_eV": 2.49, "hse06_band_gap_eV": 2.5, "interface_energy_J_per_m2": -0.42, "interface_energy_with_no_reservoir_J_per_m2": 1.84, "values_are": "means over the cells", "cells_without_a_result": 0, "barrier_standard_error_eV": 0.55, "barrier_standard_error_is": "from these cells' scatter", "chemical_potentials_against_the_elements_eV": {"Zn": -1.64, "O": -1.64, "Y": -1.81, "Pd": -0.6}, "cells": [{"contact_face": "(100)", "contact_strains_percent": [-3.1, -6.8], "area_angstrom2": 45.4, "formula": "O45Pd26Y14Zn43", "electron_barrier_eV": -0.54, "hole_barrier_eV": 3.04, "interface_energy_J_per_m2": -0.66, "rough_electron_barrier_at_the_opposite_face_eV": -0.58, "depth_of_the_deepest_atom_whose_bonding_differs_from_the_bulks_angstrom": 5.4, "k_mesh": [6, 4, 1], "largest_force_eV_per_angstrom": 0.106, "relaxation_settled": true, "thickest_mixed_layer_angstrom": 3.4, "contact_atoms": 40, "contact_atoms_over_3.6_angstrom_from_the_semiconductors": 24, "structure_from_the_learned_potential": {"lattice_angstrom": [[4.858, 2.805, 0.0], [-6.478, 5.61, 0.0], [-0.028, -1.281, 39.358]], "species": ["Pd", "Pd", "Pd", "Pd", "Pd", "Pd", "Pd", "Y", "Y", "Y", "O", "O", "O", "O", "Zn", "O", "Zn", "Zn", "Y", "O", "O", "O", "O", "O", "Zn", "Zn", "Zn", "Zn", "Zn", "Zn", "Zn", "Zn", "Zn", "Zn", "O", "O", "O", "O", "O", "Zn", "Zn", "Zn", "Zn", "Zn", "O", "O", "O", "O", "O", "Zn", "Zn", "Zn", "Zn", "Zn", "O", "O", "O", "O", "O", "Zn", "Zn", "Zn", "Zn", "Zn", "O", "O", "O", "O", "O", "Zn", "Zn", "Zn", "Zn", "Zn", "O", "O", "O", "O", "O", "Zn", "Zn", "Zn", "Zn", "Zn", "O", "O", "O", "O", "O", "Zn", "Zn", "Zn", "Y", "Zn", "O", "O", "O", "O", "O", "Y", "Y", "Y", "Pd", "Zn", "Pd", "Pd", "Pd", "Pd", "Pd", "Pd", "Y", "Y", "Y", "Pd", "Pd", "Pd", "Pd", "Pd", "Pd", "Pd", "Pd", "Pd", "Y", "Y", "Y", "Pd", "Pd", "Pd"], "cartesian_positions_angstrom": [[1.214, 2.034, -15.61], [-1.208, 6.308, -15.596], [-3.683, 4.962, -15.584], [-1.238, 0.743, -15.553], [-3.625, 2.245, -15.316], [-1.109, 3.5, -15.312], [-3.21, 7.023, -13.959], [-5.674, 5.583, -13.515], [1.27, 3.33, -12.963], [-2.6, 4.152, -12.743], [-4.774, 4.261, -12.036], [-2.868, 2.144, -11.707], [-0.604, 3.707, -11.9], [0.891, 1.383, -11.661], [-2.848, 7.437, -11.584], [-2.535, 5.59, -11.02], [-0.131, 5.4, -11.094], [-4.575, 5.571, -10.551], [-1.027, 1.938, -10.587], [3.988, 2.595, -9.748], [-0.304, 5.484, -9.193], [-3.914, 5.464, -8.632], [-1.641, 2.652, -8.483], [1.522, 2.771, -7.57], [-2.121, 6.251, -9.136], [3.384, 3.391, -7.91], [-3.681, 3.475, -8.067], [-0.187, 3.921, -7.868], [-5.368, 6.424, -7.725], [-3.197, 5.634, -5.251], [-1.627, 2.806, -5.3], [0.041, 5.608, -5.876], [-0.052, -0.029, -5.744], [1.584, 2.819, -5.551], [1.603, 0.922, -4.968], [-3.253, 3.748, -4.916], [-1.562, 6.564, -4.963], [3.22, 3.726, -4.93], [-0.011, 3.764, -4.917], [1.619, 0.935, -2.929], [-3.239, 3.74, -2.929], [-1.619, 6.545, -2.929], [3.239, 3.74, -2.929], [0.0, 3.74, -2.929], [-3.239, 5.61, -2.296], [-1.619, 2.805, -2.296], [0.0, 5.61, -2.296], [0.0, 0.0, -2.296], [1.619, 2.805, -2.296], [-3.239, 5.61, -0.316], [-1.619, 2.805, -0.316], [0.0, 5.61, -0.316], [0.0, 0.0, -0.316], [1.619, 2.805, -0.316], [1.619, 0.935, 0.316], [-3.239, 3.74, 0.316], [-1.619, 6.545, 0.316], [3.239, 3.74, 0.316], [0.0, 3.74, 0.316], [1.619, 0.935, 2.296], [-3.239, 3.74, 2.296], [-1.619, 6.545, 2.296], [3.239, 3.74, 2.296], [0.0, 3.74, 2.296], [-3.239, 5.61, 2.929], [-1.619, 2.805, 2.929], [0.0, 5.61, 2.929], [0.0, 0.0, 2.929], [1.619, 2.805, 2.929], [-3.228, 5.608, 4.892], [-1.626, 2.792, 4.89], [-0.003, 5.609, 4.893], [-0.005, 0.001, 4.878], [1.613, 2.799, 4.896], [1.619, 0.923, 5.539], [-3.238, 3.738, 5.552], [-1.615, 6.557, 5.564], [3.237, 3.728, 5.564], [-0.009, 3.737, 5.544], [-4.877, 6.46, 7.477], [-3.235, 3.745, 7.496], [-0.037, 3.735, 7.488], [3.273, 3.675, 7.506], [-1.607, 6.62, 7.508], [1.588, 2.772, 8.118], [-3.216, 5.611, 8.158], [0.014, 5.59, 8.171], [-1.635, 2.769, 8.195], [0.009, 0.05, 8.327], [1.439, 2.346, 9.951], [-2.847, 5.989, 10.049], [-0.427, 5.922, 10.036], [-1.882, 2.428, 10.345], [-1.555, 8.087, 10.459], [3.023, 3.153, 10.878], [-4.561, 6.164, 11.014], [-2.0, 4.447, 11.139], [0.936, 5.403, 11.298], [0.138, 2.602, 11.38], [-3.837, 4.527, 12.461], [-0.426, 4.314, 12.699], [2.116, 2.23, 12.711], [-1.704, 6.953, 12.903], [-0.467, 1.065, 13.738], [-2.432, 4.791, 14.828], [2.284, 4.588, 14.776], [0.005, 6.038, 14.946], [-4.941, 6.032, 15.009], [0.026, 3.072, 15.14], [-2.684, 7.566, 15.264], [-0.862, 7.139, 17.368], [-2.006, 3.396, 17.232], [1.859, 2.496, 17.217], [-3.307, 5.75, 17.411], [0.457, 4.788, 17.398], [-0.568, 1.096, 17.288], [-3.84, 3.88, 19.486], [-0.057, 2.928, 19.408], [-2.756, 7.606, 19.475], [-5.176, 6.21, 19.485], [-1.433, 5.266, 19.483], [2.387, 4.339, 19.41], [-0.893, 7.121, 21.757], [-1.922, 3.368, 21.593], [1.821, 2.5, 21.599], [-3.309, 5.734, 21.719], [0.483, 4.817, 21.481], [-0.583, 1.053, 21.502]]}, "structure_relaxed_in_r2scan": {"lattice_angstrom": [[4.858, 2.805, 0.0], [-6.478, 5.61, 0.0], [-0.009, -1.282, 39.365]], "species": ["Pd", "Pd", "Pd", "Pd", "Pd", "Pd", "Pd", "Y", "Y", "Y", "O", "O", "O", "O", "Zn", "O", "Zn", "Zn", "Y", "O", "O", "O", "O", "O", "Zn", "Zn", "Zn", "Zn", "Zn", "Zn", "Zn", "Zn", "Zn", "Zn", "O", "O", "O", "O", "O", "Zn", "Zn", "Zn", "Zn", "Zn", "O", "O", "O", "O", "O", "Zn", "Zn", "Zn", "Zn", "Zn", "O", "O", "O", "O", "O", "Zn", "Zn", "Zn", "Zn", "Zn", "O", "O", "O", "O", "O", "Zn", "Zn", "Zn", "Zn", "Zn", "O", "O", "O", "O", "O", "Zn", "Zn", "Zn", "Zn", "Zn", "O", "O", "O", "O", "O", "Zn", "Zn", "Zn", "Y", "Zn", "O", "O", "O", "O", "O", "Y", "Y", "Y", "Pd", "Zn", "Pd", "Pd", "Pd", "Pd", "Pd", "Pd", "Y", "Y", "Y", "Pd", "Pd", "Pd", "Pd", "Pd", "Pd", "Pd", "Pd", "Pd", "Y", "Y", "Y", "Pd", "Pd", "Pd"], "cartesian_positions_angstrom": [[1.22, 2.037, -15.612], [-1.197, 6.264, -15.589], [-3.676, 4.941, -15.563], [-1.236, 0.756, -15.555], [-3.614, 2.252, -15.29], [-1.094, 3.479, -15.275], [-3.196, 7.024, -13.96], [-5.64, 5.542, -13.532], [1.277, 3.321, -12.966], [-2.557, 4.162, -12.712], [-4.771, 4.244, -12.011], [-2.886, 2.144, -11.694], [-0.582, 3.706, -11.852], [0.923, 1.374, -11.688], [-2.804, 7.421, -11.583], [-2.538, 5.587, -10.997], [-0.004, 5.373, -11.029], [-4.574, 5.574, -10.55], [-1.008, 1.886, -10.633], [4.074, 2.574, -9.734], [-0.253, 5.504, -9.129], [-3.933, 5.496, -8.646], [-1.562, 2.568, -8.568], [1.53, 2.784, -7.587], [-2.104, 6.217, -9.131], [3.413, 3.374, -7.923], [-3.628, 3.525, -8.006], [-0.245, 3.911, -7.861], [-5.347, 6.447, -7.709], [-3.211, 5.593, -5.369], [-1.664, 2.852, -5.453], [-0.0, 5.591, -5.788], [-0.074, -0.004, -5.724], [1.583, 2.828, -5.56], [1.612, 0.924, -4.96], [-3.294, 3.731, -4.871], [-1.6, 6.571, -4.962], [3.204, 3.771, -4.926], [-0.024, 3.74, -4.898], [1.619, 0.935, -2.929], [-3.239, 3.74, -2.929], [-1.619, 6.545, -2.929], [3.239, 3.74, -2.929], [0.0, 3.74, -2.929], [-3.239, 5.61, -2.296], [-1.619, 2.805, -2.296], [0.0, 5.61, -2.296], [0.0, 0.0, -2.296], [1.619, 2.805, -2.296], [-3.239, 5.61, -0.316], [-1.619, 2.805, -0.316], [0.0, 5.61, -0.316], [0.0, 0.0, -0.316], [1.619, 2.805, -0.316], [1.619, 0.935, 0.316], [-3.239, 3.74, 0.316], [-1.619, 6.545, 0.316], [3.239, 3.74, 0.316], [0.0, 3.74, 0.316], [1.619, 0.935, 2.296], [-3.239, 3.74, 2.296], [-1.619, 6.545, 2.296], [3.239, 3.74, 2.296], [0.0, 3.74, 2.296], [-3.239, 5.61, 2.929], [-1.619, 2.805, 2.929], [0.0, 5.61, 2.929], [0.0, 0.0, 2.929], [1.619, 2.805, 2.929], [-3.231, 5.604, 4.899], [-1.63, 2.792, 4.896], [-0.008, 5.606, 4.898], [-0.011, -0.003, 4.882], [1.604, 2.8, 4.9], [1.613, 0.921, 5.53], [-3.245, 3.732, 5.555], [-1.619, 6.554, 5.567], [3.229, 3.727, 5.56], [-0.018, 3.735, 5.556], [-4.896, 6.467, 7.474], [-3.256, 3.734, 7.507], [-0.056, 3.732, 7.51], [3.253, 3.677, 7.507], [-1.612, 6.62, 7.518], [1.574, 2.766, 8.126], [-3.234, 5.608, 8.143], [-0.006, 5.585, 8.205], [-1.659, 2.76, 8.212], [-0.007, 0.056, 8.319], [1.462, 2.338, 9.966], [-2.894, 6.002, 10.03], [-0.484, 5.929, 10.077], [-1.881, 2.442, 10.37], [-1.585, 8.103, 10.473], [3.018, 3.163, 10.889], [-4.588, 6.175, 10.992], [-1.987, 4.492, 11.106], [0.932, 5.467, 11.291], [0.141, 2.644, 11.347], [-3.82, 4.575, 12.472], [-0.404, 4.34, 12.695], [2.098, 2.278, 12.786], [-1.715, 6.961, 12.869], [-0.465, 1.053, 13.811], [-2.424, 4.768, 14.829], [2.273, 4.602, 14.74], [0.01, 6.041, 14.931], [-4.934, 6.016, 15.048], [0.039, 3.083, 15.139], [-2.654, 7.511, 15.268], [-0.836, 7.127, 17.403], [-1.975, 3.385, 17.248], [1.879, 2.494, 17.224], [-3.283, 5.745, 17.404], [0.482, 4.781, 17.386], [-0.544, 1.079, 17.245], [-3.815, 3.872, 19.492], [-0.04, 2.914, 19.407], [-2.723, 7.609, 19.487], [-5.142, 6.208, 19.496], [-1.418, 5.256, 19.492], [2.414, 4.334, 19.41], [-0.866, 7.11, 21.725], [-1.901, 3.367, 21.585], [1.854, 2.504, 21.581], [-3.285, 5.727, 21.784], [0.507, 4.813, 21.495], [-0.549, 1.057, 21.534]]}}, {"contact_face": "(111)", "contact_strains_percent": [-3.1, -3.1], "area_angstrom2": 27.3, "formula": "O28Pd14Y8Zn27", "electron_barrier_eV": 0.56, "hole_barrier_eV": 1.93, "interface_energy_J_per_m2": -0.18, "rough_electron_barrier_at_the_opposite_face_eV": -1.32, "depth_of_the_deepest_atom_whose_bonding_differs_from_the_bulks_angstrom": 5.5, "k_mesh": [6, 6, 1], "largest_force_eV_per_angstrom": 0.051, "relaxation_settled": true, "thickest_mixed_layer_angstrom": 3.3, "contact_atoms": 22, "contact_atoms_over_3.6_angstrom_from_the_semiconductors": 8, "structure_from_the_learned_potential": {"lattice_angstrom": [[4.858, 2.805, 0.0], [-4.858, 2.805, 0.0], [-2.956, -1.248, 39.854]], "species": ["Pd", "Pd", "Y", "Pd", "Zn", "Pd", "Y", "Zn", "O", "O", "Y", "O", "Zn", "O", "Zn", "O", "O", "Zn", "Zn", "Zn", "Zn", "Zn", "O", "O", "O", "Zn", "Zn", "Zn", "O", "O", "O", "Zn", "Zn", "Zn", "O", "O", "O", "Zn", "Zn", "Zn", "O", "O", "O", "Zn", "Zn", "Zn", "O", "O", "O", "Zn", "Zn", "Zn", "O", "O", "O", "Zn", "Zn", "Zn", "O", "O", "O", "Y", "Y", "O", "Pd", "Y", "Pd", "Pd", "Pd", "Pd", "Pd", "Y", "Pd", "Pd", "Pd", "Y", "Pd"], "cartesian_positions_angstrom": [[3.667, 3.458, -16.44], [-1.161, 3.563, -16.423], [1.332, 5.034, -16.367], [1.327, 2.204, -16.376], [-0.301, 1.804, -14.512], [-0.049, 4.22, -14.019], [2.4, 2.759, -13.348], [0.503, 5.642, -12.031], [1.904, 1.421, -11.628], [3.472, 3.694, -11.588], [-1.096, 3.03, -11.289], [0.622, 4.232, -10.564], [2.153, 2.992, -10.29], [-1.409, 2.936, -9.147], [0.18, 4.046, -8.558], [1.914, 2.871, -8.342], [0.144, 0.167, -7.628], [-2.82, 3.71, -7.854], [-1.444, 1.38, -7.818], [-1.645, 2.817, -5.771], [0.013, -0.009, -5.605], [1.615, 2.824, -5.263], [1.608, 0.939, -4.916], [-1.595, 0.939, -4.93], [-0.027, 3.749, -4.952], [1.619, 0.935, -2.929], [-1.619, 0.935, -2.929], [0.0, 3.74, -2.929], [-1.619, 2.805, -2.296], [0.0, 0.0, -2.296], [1.619, 2.805, -2.296], [-1.619, 2.805, -0.316], [0.0, 0.0, -0.316], [1.619, 2.805, -0.316], [1.619, 0.935, 0.316], [-1.619, 0.935, 0.316], [0.0, 3.74, 0.316], [1.619, 0.935, 2.296], [-1.619, 0.935, 2.296], [0.0, 3.74, 2.296], [-1.619, 2.805, 2.929], [0.0, 0.0, 2.929], [1.619, 2.805, 2.929], [-1.633, 2.802, 4.934], [0.016, 0.007, 4.887], [1.616, 2.785, 4.901], [1.604, 0.936, 5.581], [-1.616, 0.908, 5.517], [0.009, 3.752, 5.511], [3.272, 3.653, 7.472], [0.024, 3.798, 7.464], [1.603, 0.931, 7.576], [-1.594, 2.763, 7.907], [1.616, 2.852, 8.166], [-4.867, 2.78, 8.322], [1.16, 2.78, 10.064], [-1.298, 2.567, 9.826], [0.121, 0.462, 10.287], [-2.784, 3.652, 10.359], [1.913, 3.431, 11.71], [-0.128, -0.223, 12.092], [2.82, 1.556, 12.226], [1.013, 4.138, 13.513], [-0.986, 3.246, 13.772], [0.06, 1.16, 14.034], [-1.634, 3.665, 15.826], [-1.672, 0.893, 16.229], [-4.079, 2.348, 16.241], [0.833, 2.361, 16.279], [-0.053, 3.761, 18.571], [-2.452, 2.364, 18.572], [-0.037, 0.955, 18.625], [2.411, 2.332, 18.602], [1.6, 0.94, 21.023], [4.009, 2.348, 21.045], [1.584, 3.746, 20.99], [-0.851, 2.365, 21.027]]}, "structure_relaxed_in_r2scan": {"lattice_angstrom": [[4.858, 2.805, 0.0], [-4.858, 2.805, 0.0], [-2.961, -1.225, 39.86]], "species": ["Pd", "Pd", "Y", "Pd", "Zn", "Pd", "Y", "Zn", "O", "O", "Y", "O", "Zn", "O", "Zn", "O", "O", "Zn", "Zn", "Zn", "Zn", "Zn", "O", "O", "O", "Zn", "Zn", "Zn", "O", "O", "O", "Zn", "Zn", "Zn", "O", "O", "O", "Zn", "Zn", "Zn", "O", "O", "O", "Zn", "Zn", "Zn", "O", "O", "O", "Zn", "Zn", "Zn", "O", "O", "O", "Zn", "Zn", "Zn", "O", "O", "O", "Y", "Y", "O", "Pd", "Y", "Pd", "Pd", "Pd", "Pd", "Pd", "Y", "Pd", "Pd", "Pd", "Y", "Pd"], "cartesian_positions_angstrom": [[3.673, 3.462, -16.468], [-1.152, 3.578, -16.435], [1.336, 5.048, -16.372], [1.337, 2.218, -16.393], [-0.32, 1.824, -14.554], [-0.039, 4.226, -14.03], [2.408, 2.754, -13.386], [0.504, 5.629, -12.064], [1.893, 1.42, -11.631], [3.471, 3.697, -11.596], [-1.113, 3.027, -11.297], [0.613, 4.239, -10.549], [2.126, 2.989, -10.338], [-1.398, 2.952, -9.124], [0.194, 4.084, -8.596], [1.932, 2.878, -8.374], [0.159, 0.187, -7.64], [-2.806, 3.738, -7.872], [-1.45, 1.384, -7.842], [-1.65, 2.801, -5.747], [0.02, -0.014, -5.629], [1.619, 2.817, -5.257], [1.608, 0.932, -4.907], [-1.59, 0.924, -4.922], [-0.03, 3.739, -4.956], [1.619, 0.935, -2.929], [-1.619, 0.935, -2.929], [0.0, 3.74, -2.929], [-1.619, 2.805, -2.296], [0.0, 0.0, -2.296], [1.619, 2.805, -2.296], [-1.619, 2.805, -0.316], [0.0, 0.0, -0.316], [1.619, 2.805, -0.316], [1.619, 0.935, 0.316], [-1.619, 0.935, 0.316], [0.0, 3.74, 0.316], [1.619, 0.935, 2.296], [-1.619, 0.935, 2.296], [0.0, 3.74, 2.296], [-1.619, 2.805, 2.929], [0.0, 0.0, 2.929], [1.619, 2.805, 2.929], [-1.638, 2.803, 4.942], [0.013, 0.006, 4.89], [1.612, 2.785, 4.903], [1.598, 0.938, 5.58], [-1.619, 0.905, 5.509], [0.006, 3.751, 5.508], [3.264, 3.655, 7.475], [0.019, 3.781, 7.471], [1.593, 0.939, 7.59], [-1.607, 2.761, 7.898], [1.614, 2.851, 8.169], [-4.874, 2.775, 8.303], [1.135, 2.756, 10.087], [-1.313, 2.562, 9.826], [0.113, 0.42, 10.274], [-2.798, 3.647, 10.34], [1.932, 3.431, 11.712], [-0.131, -0.257, 12.063], [2.817, 1.542, 12.222], [1.0, 4.117, 13.513], [-1.007, 3.294, 13.81], [0.203, 1.141, 14.052], [-1.642, 3.689, 15.843], [-1.643, 0.912, 16.212], [-4.068, 2.37, 16.248], [0.846, 2.394, 16.273], [-0.048, 3.757, 18.565], [-2.447, 2.358, 18.564], [-0.03, 0.955, 18.646], [2.414, 2.334, 18.597], [1.606, 0.952, 21.027], [4.012, 2.353, 21.045], [1.594, 3.763, 20.98], [-0.846, 2.379, 21.029]]}}], "notes_on_the_results": {"notes": ["in cells 1 and 2 one or more of the contact's atoms have at least four O neighbours, as in their oxide, which the mixed layer's thickness can miss; the barrier is that of this reacted interface", "at electron barriers under 0.37 eV the Fermi level is inside r²SCAN's own conduction band, whose electrons may hold the barrier up", "in all of its cells the two crystals have mixed, so the interface isn't abrupt: the barrier there is that of the mixed layer found, and not of the contact's own crystal and face, and the interface energy includes the heat of that reaction, as far as this thin cell and short search let it go", "the search could add or remove atoms at the chemical potentials given, as if from a reservoir, and the interface energy includes what that gained; had the two crystals been their only source, with pure elements left over, the same cells would give 1.84 J/m², or less if those elements reacted in turn"]}, "run_times": ["structure search with the learned potential PET-MAD, 2 runs (77 to 128 atoms): 301 to 624 s each on 16 vCPUs (AMD EPYC).", "r²SCAN relaxation in our DFT code, 2 runs (77 to 128 atoms): 194 to 242 s each on 16 vCPUs (AMD EPYC).", "r²SCAN single point in our DFT code (128 atoms): 447 s on 16 vCPUs (AMD EPYC).", "r²SCAN single point in our DFT code (77 atoms): 95 s on 16 vCPUs (AMD EPYC)."]}